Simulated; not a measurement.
{"formula": "HfTi2Ru3", "space_group": "P4/mmm", "property": "Mössbauer parameters", "of": {"nucleus": "99Ru"}, "method": {"name": "r²SCAN", "program": "dft", "known_error": "In our tests its isomer shifts missed 11 measured ones by 0.06 mm/s on average, of a range of 1.9."}, "notes": ["The parameters are for atoms at rest. Velocities are for the γ ray of 89.4 keV. The coupling is eQVzz, for the excited level's tabulated quadrupole moment Q of +231 mb (Stone, IAEA, INDC(NDS)-0833, 2021). A site's number counts its element's sites in the structure's order.", "The isomer shift is against Ru metal, from the density at the nucleus by a straight line that is fitted to the measured shifts of 11 sites. Four of those are complex ions, which we calculated in salts of our own choice. We haven't compared this nucleus's calculated couplings with measured ones.", "Spin–orbit coupling is left out, which can move the gradients at and beside Hf. In our tests it moved some heavy elements' by next to nothing, and Bi's in Bi₂Se₃ by over half."], "structure": {"cell": {"a": 3.123, "c": 9.375}, "sites": [["Hf", "1a", 0, 0, 0], ["Ti", "2g", 0, 0, 0.3381], ["Ru", "1d", 0.5, 0.5, 0.5], ["Ru", "2h", 0.5, 0.5, 0.177]], "relaxed_in": "r²SCAN", "starting_structure": "a calculated one from the Alexandria database"}, "values": {"sites": {"Ru1": {"isomer_shift_mm_per_s": -0.01, "quadrupole_coupling_mm_per_s": -0.2, "Vzz_1e21_V_per_m2": -2.52, "asymmetry": 0, "Vzz_axis": "along c"}, "Ru2": {"isomer_shift_mm_per_s": -0.02, "quadrupole_coupling_mm_per_s": 0.1, "Vzz_1e21_V_per_m2": 1.31, "asymmetry": 0, "Vzz_axis": "along c"}}, "mean_isomer_shift_mm_per_s": -0.01}, "ground_state": {"method": "r²SCAN", "program": "dft", "energy_above_hull_meV_per_atom": 27, "magnetic_order": "none"}, "notes_on_the_results": {"notes": ["By Löwdin's projections, Ru1's d orbitals hold 7.42 electrons, and dxy + dx²−y² − (dxz + dyz)/2 − dz² is −0.02, with z along the axis of Vzz; Ru2's d orbitals hold 7.42 electrons, and dxy + dx²−y² − (dxz + dyz)/2 − dz² is 0.00, with z along the axis of Vzz. These counts move charge from anions to cations, so they compare only between sites with like neighbours, and to about 0.03 electron. A positive imbalance makes Vzz more positive, but uneven p orbitals, which aren't counted, often outweigh it."]}, "run_times": {"this_property": ["r²SCAN single point with electric field gradients (6 atoms, 4,056 k-points): 13 s on 16 vCPUs (AMD EPYC).", "r²SCAN single point with electric field gradients (6 atoms, 2,000 k-points): 23 s on 4 vCPUs (AMD EPYC).", "r²SCAN single point (6 atoms, 968 k-points): 9 s on 4 vCPUs (AMD EPYC).", "Together these used 5.6 vCPU-minutes."]}}